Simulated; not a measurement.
{"formula": "Cs2Pt(SeO3)2", "space_group": "C2/m", "property": "refractive index and optical absorption", "method": {"name": "r²SCAN by independent particles, moved to HSE06's gap, without excitons, local fields, phonons or spin–orbit coupling", "program": "dft", "known_error": "In our tests on 54 crystals with direct gaps over 1.2 eV, it missed the refractive index measured below the gap by 3% on average, while Abbe numbers were about a quarter too high, and absorption near the edge was often only half the measured."}, "notes": ["If p, d or f levels of Pt form a band edge, spin–orbit coupling mixes them, which can brighten a weak or forbidden transition, though not one that parity forbids, and can shrink the spread between polarisations.", "If this gap lies between the filled and the empty d levels of Pt, excitations within that shell can absorb light far below it.", "The onsets share the error of HSE06's gap. We have no test on such crystals, and in our tests on nine compounds of Pd, Pt or Ir without moments, none an oxide, fluoride or chloride, HSE06 missed the measured gap by 0.3 eV on average, either way.", "Coordinates of k are in the reciprocal axes of the conventional cell.", "The remaining notes are on the crystal's structure and ground state.", "In our tests on compounds of Rh, Ir, Pd, Pt or Au with oxygen or a halogen, the gap in r²SCAN was typically 30 to 50% narrower than HSE06's, which may itself be too wide.", "With spin–orbit coupling a gap in r²SCAN is usually too narrow, so it needn't be nearer the real one than the gap without."], "caution": "Some of these results are doubtful; see the notes after them.", "values": {"refractive_index_at_long_wavelengths": 1.81, "electronic_permittivity": 3.29, "refractive_index_at_589_nm": 1.86, "refractive_index_at_589_nm_by_polarisation": {"nearly perpendicular to the ab plane": 1.78, "at 6° from a": 1.82, "along b": 1.96}, "birefringence_at_long_wavelengths": 0.16, "birefringence_at_589_nm": 0.187, "abbe_number": 26, "onset_of_direct_absorption_at_1_per_μm_eV": 3.82, "onset_above_band_gap_eV": 0.42, "onset_of_direct_absorption_at_10_per_μm_eV": 4.77, "direct_absorption_at_589_nm_per_μm": 0, "efficiency_of_an_ideal_solar_cell_0.5_μm_thick_by_direct_absorption_percent": 0.3}, "structure": {"cell": {"a": 13.668, "b": 5.354, "c": 7.617, "beta": 121.04}, "sites": [["Cs", "4i", 0.2002, 0, 0.7315], ["Pt", "2a", 0, 0, 0], ["Se", "4i", 0.4701, 0, 0.6996], ["O", "4i", 0.3889, 0, 0.1565], ["O", "8j", 0.0819, 0.2478, 0.2303]], "relaxed_in": "r²SCAN", "starting_structure": "a calculated one from the Alexandria database"}, "ground_state": {"method": "r²SCAN", "program": "dft", "energy_above_hull_meV_per_atom": 74, "magnetic_order": "none"}, "notes_on_the_results": {"notes": ["Every transition is moved up by 1.29 eV, which makes the least direct gap 3.40 eV, as in HSE06. That is also its band gap.", "The transition across r²SCAN's least direct gap, at a point near k = (1, 0.45, −0.5), is forbidden or nearly so: its Kane energy 2|p|²/m is under 0.01 eV. The first transition at that point whose mean Kane energy is 1 eV or more lies 1.72 eV higher.", "Direct absorption that is under 1 per μm, but can still matter in a thick piece, begins at the least direct gap of 3.40 eV.", "Some polarisation reaches 1 per μm at 3.79 eV, and at 5.20 eV all of them do, a spread of 1.42 eV. The first polarisation lies along b and the last nearly perpendicular to the bc plane, 90° apart.", "Up to 10 eV, the mean ε₂, smoothed by 0.1 eV, has 5 peaks, of which the lowest in energy and the most prominent are 2.7 at 5.7 eV, 2.5 at 6.5 eV, 2.9 at 7.3 eV and 2.9 at 8.0 eV.", "Spin–orbit coupling, which is left out, narrows the least direct gap by 0.10 eV, and may move the onsets by as much."]}, "run_times": {"this_property": ["HSE06 single point with band energies (11 atoms, 45 k-points, bands at 7 k-points): 10 s on 16 vCPUs (AMD EPYC).", "r²SCAN single point with independent-particle optics (11 atoms, 72 k-points, 36-point k-mesh for the optics, 103 bands, k·p interpolation between the k-points): 56 s on 4 vCPUs (Intel Xeon).", "r²SCAN single point with independent-particle optics (11 atoms, 72 k-points, 1 k-point for the optics, 24 empty bands): 27 s on 4 vCPUs (Intel Xeon).", "Together these used 8.2 vCPU-minutes."]}}